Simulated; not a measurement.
{"formula": "In2Ga7Sn", "space_group": "Cmmm", "property": "orbital make-up of the electronic states", "method": {"name": "r²SCAN, with Löwdin's projections of the states", "program": "our DFT code", "known_error": "In our tests on 61 crystals, our DFT code and VASP agreed within 0.05 eV on a centre and 1 point on a share nine times in ten, but another choice of orbitals often changes a share by 10 to 60% of itself, and typically moves a centre by 0.1 eV, or by 0.3 for an early metal's d and 0.7 for a metal's p."}, "notes": ["Our DFT code projects the states on free atoms' orbitals, made orthogonal by Löwdin's method, and our own script averages over energy, so counts and shares are approximate.", "A shell's centre is the mean energy of the middle 80% of its filled states, over all its element's atoms, and its marks are the means around their 10% and 90% points. Its count includes its share of the bonds, so a formally empty shell has one too.", "Energies are from the Fermi level, and states are counted down to −17 eV. A shell may have gaps between its marks, so its centre is a mean and needn't be a level. Weight in a distant band can pull a mark far out, and the centre too.", "Densities of states are of both spins, and are converged to about 5%, except beside narrow peaks and in dips. Those at the Fermi level are averaged over about 0.1 eV, so beside a steep edge they take in its tail.", "The rest of the states lies in shells that aren't named, such as most elements' outer s, or in no orbital, as between the atoms.", "These states are calculated without spin–orbit coupling, which would split In 5p and Sn 5p.", "The remaining notes are on the crystal's structure and ground state.", "r²SCAN puts grey tin, the reference for Sn, about 0.1 eV per atom too far below white tin, the metal (against the real difference in Mehl et al., arXiv:2010.07168). So a metal's formation energy can be about 0.1 eV too high for each Sn atom, as our fit to measured intermetallics also finds, with a wide scatter. That changes its energy above the hull only where elemental Sn is a competing phase."], "caution": "The crystal's structure or ground state is in some doubt; see the notes after the results.", "structure": {"cell": {"a": 8.089, "b": 16.561, "c": 3.283}, "sites": [["In", "4i", 0, 0.2762, 0], ["Ga", "2a", 0, 0, 0], ["Ga", "4j", 0, 0.134, 0.5], ["Ga", "8p", 0.2344, 0.3998, 0], ["Sn", "2c", 0.5, 0, 0.5]], "relaxed_in": "r²SCAN", "starting_structure": "a calculated one from the Alexandria database"}, "values": {"filled_shells": {"In 5s": {"electrons_per_atom": 1.2, "centre_eV": -4.93, "lower_mark_eV": -8.4, "upper_mark_eV": -1.2}, "In 5p": {"electrons_per_atom": 1.6, "centre_eV": -3.39, "lower_mark_eV": -8.3, "upper_mark_eV": -0.6}, "Ga 4s": {"electrons_per_atom": 1.2, "centre_eV": -5.65, "lower_mark_eV": -10.0, "upper_mark_eV": -1.4}, "Ga 4p": {"electrons_per_atom": 1.9, "centre_eV": -3.97, "lower_mark_eV": -9.0, "upper_mark_eV": -0.7}, "Sn 5s": {"electrons_per_atom": 1.4, "centre_eV": -6.62, "lower_mark_eV": -10.3, "upper_mark_eV": -1.8}, "Sn 5p": {"electrons_per_atom": 2.3, "centre_eV": -3.49, "lower_mark_eV": -8.3, "upper_mark_eV": -0.6}}, "states_at_the_fermi_level_per_eV_per_atom": 0.39, "mean_states_per_eV_per_atom_in_ranges_from_the_fermi_level": {"−1.5 to 0 eV": 0.4, "−0.3 to 0 eV": 0.39, "0 to 0.3 eV": 0.41, "0 to 1.5 eV": 0.41}, "shares_at_the_fermi_level_percent": {"Ga 4p": 49, "Ga 4s": 17, "In 5p": 15, "Sn 5p": 9, "In 5s": 5, "Sn 5s": 2, "the rest": 2}, "states_at_the_fermi_level_per_eV_per_atom_of_its_element": {"In 5s": 0.1, "In 5p": 0.3, "Ga 4s": 0.095, "Ga 4p": 0.28, "Sn 5s": 0.079, "Sn 5p": 0.36}}, "ground_state": {"method": "r²SCAN", "program": "our DFT code", "energy_above_hull_meV_per_atom": 129, "magnetic_order": "none"}, "notes_on_the_results": {"notes": ["Within 1.5 eV of the Fermi level the density of states, per eV and atom and averaged over about 0.1 eV, is highest (0.45) at +1.25 eV. Within 1.5 eV of the Fermi level it is lowest (0.37) at −0.35 eV.", "The remaining notes are on the crystal's structure and ground state.", "The crystal's relaxation moved far from the starting structure."]}, "run_times": {"this_property": ["Our DFT code, r²SCAN single point with density of states (10 atoms, 275 k-points, 1,620-point k-mesh for the density of states): 71 s on 16 vCPUs (Intel Xeon)."]}}